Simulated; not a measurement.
{"material": "amorphous C₄₂Si₃₅H₂₃ at 2.383 g/cm³", "nominal_atomic_percent": {"C": 42.0, "H": 23.0, "Si": 35.0}, "how_its_cells_were_made": "Learned potentials (NEPs) cooled 6 melts of about 122 atoms (starting temperature 3800 to 3900 K) at 8.2 to 33 K/ps, at the stated density. Of several coolings of each, the amorphous one of lowest energy was annealed by the learned potential PET-MAD. The amorphous ones were 6 from the NEP fitted to PBEsol. VASP, in r²SCAN+rVV10 without spin, then relaxed each glass's atoms at 0 K. Springs hindered gas molecules from forming while it was hot. The density is an input. So fast a quench leaves far more dangling bonds than a real film has, and the composition may really crystallise or unmix.", "cells": 6, "density": {"method": "It's an input.", "g_per_cm3": 2.38}, "pressure": {"method": "The static pressure at that density, in r²SCAN+rVV10 by our DFT code.", "known_error": "It was within 1.5 GPa of VASP's in 19 films. It depends on the quench, and isn't a prediction of a deposited film's stress.", "gpa": -4.1}, "thermal_conductivity": {"method": "Calculated by the harmonic theory of Allen and Feldman, in r²SCAN+rVV10 without spin, by our plane-wave PAW DFT code. That relaxed each cell's atoms again at its volume, to 0.003 eV/Å, and found its force constants by perturbation theory, at 500 eV and the k-point (¼, ¼, ¼). They were interpolated to 4×4×4 wavevectors, with the long-ranged forces of the Born charges. Those forces are left out in cells 2, 4, 5 and 6, where the filled and empty levels at that k-point, which may be a defect's, lie within 0.5 eV, and the levels there are smeared by 0.05 eV. A mode's diffusivity sums its couplings to the others by the heat flux, and we gave that sum's delta function a Gaussian's standard deviation of 1.8 meV, which is four spacings of the lower half of the modes. The modes have Bose–Einstein statistics, and the structure is frozen at every temperature. Anharmonicity, the long free paths of sound waves, any electrons' heat and a film's interfaces are left out.", "known_error": "It failed its check, and can read far too low. For 17 films of silicon nitride, silicon and carbon at room temperature, it gave a median 0.7 of the measured value, and 0.4 to 1.0 for eight in ten. It told them apart no better than one constant does. Hydrogenated silicon came out at a third of the measured value, and a bulk diamond-like carbon at under a tenth. Three carbon films read 0.8 to 1.5 at room temperature, and 0.4 to 0.9 at 100 K.", "numerical_tests": "In tests on ten networks' cells, more k-points moved the value at 300 K by 1% or less, and the Born charges' forces by up to 3%. Twice the atoms raised silicon's by 11%. VASP's force constants, with our own sum, agreed within about 1% in one cell.", "cautions": ["Some of these results are doubtful; see the notes after them."], "at_300_k_w_per_m_k": 1.04, "its_standard_error_over_the_cells": 0.02, "by_cell_at_300_k_w_per_m_k": {"1": 1.11, "2": 1.07, "3": 1.08, "4": 0.94, "5": 1.03, "6": 1.02}, "thermal_diffusivity_at_300_k_mm2_per_s": 0.53, "by_temperature_w_per_m_k": {"100 K": 0.419, "150 K": 0.658, "200 K": 0.832, "250 K": 0.954, "300 K": 1.04, "400 K": 1.15, "500 K": 1.22, "600 K": 1.25}, "notes_on_the_results": {"cautions": ["In cell 1, halving or doubling the Gaussian changes the value at 300 K by 10%.", "In every cell, halving or doubling the Gaussian changes the value at 100 K by 17 to 23%."]}}, "minimum_thermal_conductivity": {"method": "Cahill and Pohl's formula, for comparison, with the speeds of sound from Voigt's averages of VASP's r²SCAN+rVV10 elastic constants. For those a learned potential proposed how the ions follow a strain.", "known_error": "For 17 films, the value at 300 K was a median 0.75 of the measured one, and 0.55 to 1.5 for eight in ten. It told them apart no better than one constant does.", "longitudinal_and_transverse_speeds_km_per_s": [9.48, 5.91], "at_300_k_w_per_m_k": 1.6, "at_high_temperature_w_per_m_k": 2.5}, "thermodynamics": {"method": "Our harmonic sums over the same r²SCAN+rVV10 modes of our DFT code, at constant volume.", "known_error": "They weren't checked against measurements. They leave out anharmonicity, expansion, the glass transition and the configurational entropy.", "heat_capacity_j_per_g_k": {"100 K": 0.176, "150 K": 0.353, "200 K": 0.528, "250 K": 0.688, "300 K": 0.824, "400 K": 1.03, "500 K": 1.17, "600 K": 1.26}, "vibrational_entropy_at_300_k_j_per_k_and_mole_of_atoms": 8.73, "zero_point_energy_mev_per_atom": 145.0}, "vibrations": {"method": "Our sums over the same harmonic r²SCAN+rVV10 modes and Allen–Feldman diffusivities of our DFT code, with the cells pooled. A participation ratio is 1 where all atoms share a mode's energy equally.", "known_error": "They weren't checked against measurements. In four cells of various glasses, VASP's wavenumbers agreed within about 5 cm⁻¹ (root mean square). So small a cell describes the lowest band poorly, and overstates a localised mode's participation ratio.", "columns": ["per cent of the modes", "their mean diffusivity in mm²/s", "per cent of the conductivity at 300 K", "their mean participation ratio at Γ", "per cent of the infrared intensity at Γ, by the Born charges of cells 1 and 3"], "by_wavenumber_per_cm": {"0 to 200": [5.4, 1.525, 30.1, 0.33, 0.4], "200 to 400": [22.6, 0.657, 47.4, 0.35, 2.4], "400 to 600": [17.2, 0.361, 15.4, 0.31, 9.3], "600 to 800": [22.3, 0.152, 5.4, 0.24, 56.3], "800 to 1000": [17.0, 0.091, 1.6, 0.13, 23.9], "1000 to 1200": [5.2, 0.028, 0.1, 0.05, 5.4], "1200 to 1400": [1.6, 0.001, 0.0, 0.02, 0.2], "1400 to 1600": [0.9, 0.002, 0.0, 0.02, 0.1], "2000 to 2200": [0.8, 0.001, 0.0, 0.01, 0.7], "2200 to 2400": [0.5, 0.0, 0.0, 0.01, 0.4], "2800 to 3000": [2.5, 0.0, 0.0, 0.01, 0.4], "3000 to 3200": [3.7, 0.001, 0.0, 0.01, 0.5]}}, "run_times": ["r²SCAN+rVV10 relaxation, perturbation theory with a field and Allen–Feldman sums in our DFT code, 2 runs (121 atoms): 640 to 671 s each on 16 vCPUs (AMD EPYC).", "r²SCAN+rVV10 relaxation, perturbation theory and Allen–Feldman sums in our DFT code, 4 runs (121 to 122 atoms): 575 to 711 s each on 16 vCPUs (AMD EPYC)."]}